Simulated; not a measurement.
{"formula": "Cu2CdSnTe2S2", "space_group": "Fmm2", "property": "point defect", "of": {"defect": "Sn vacancy"}, "method": {"name": "r²SCAN+rVV10 supercell at one k-point, searched from several starting structures in PBEsol, corrected for its size, and set against HSE06's band edges", "program": "VASP 6.6.1, with our DFT code for the band edges and the permittivity, and pydefect 0.10.1 for the correction", "known_error": "This sort of defect wasn't checked systematically, but donors' levels deeper than 0.1 eV were 0.4 eV from measured ones on average, and anion vacancies' 0.6 eV; formation energies were 0.5 eV off for Schottky and Frenkel pairs, nearly all in halides, and a like calculation of neutral oxygen vacancies was 0.8 eV off; those tests had no host whose gap r²SCAN closes."}, "notes": ["The remaining notes are on the crystal's structure and ground state.", "r²SCAN+rVV10 puts Cu's and Ag's filled d levels too high, so such a compound's gap is typically 0.6 to 1.1 eV too narrow, and can close."], "caution": "Some of these results are doubtful; see the notes after them.", "values": {"host_band_gap_eV": 0.56, "stable_charges": null, "transition_levels": [{"charges": "+2/+1", "above_valence_band_eV": 0.12, "below_conduction_band_eV": 0.44}, {"charges": "+1/0", "above_valence_band_eV": 0.17, "below_conduction_band_eV": 0.39}, {"charges": "0/-2", "above_valence_band_eV": null, "below_conduction_band_eV": null}, {"charges": "-2/-3", "above_valence_band_eV": null, "below_conduction_band_eV": null}], "formation_energy_with_fermi_level_at_valence_band_top_eV": {"+2": 2.05, "+1": 2.17, "0": 2.34, "-1": 3.08, "-2": null, "-3": 3.72}, "formation_energy_with_fermi_level_in_mid_gap_eV": null, "growth_for_these_energies": {"favours_the_defect": "most", "chemical_potentials_from_elements_at_0_K_eV": {"Sn": -0.49}, "in_equilibrium_with": ["the phases into which the crystal would decompose, in its place", "solid SnTe from the Materials Project", "solid Sn₄Te₅ (structure by analogy)"]}, "opposite_growth": {"chemical_potentials_from_elements_at_0_K_eV": {"Sn": -0.35}, "in_equilibrium_with": ["the phases into which the crystal would decompose, in its place", "elemental Cu", "solid SnTe from the Materials Project", "solid Cu₅Sn₂Te₇ from the Materials Project"], "adds_to_formation_energy_eV": 0.15}, "unpaired_electrons": {"+2": 0, "+1": 1, "0": 0, "-2": 0, "-3": 1}}, "structure": {"cell": {"a": 8.31, "b": 8.333, "c": 11.581}, "sites": [["Cu", "8b", 0.25, 0.25, 0], ["Cd", "4a", 0, 0, 0.2059], ["Sn", "4a", 0, 0, 0.7189], ["Te", "8c", 0, 0.247, 0.3694], ["S", "8d", 0.2372, 0, 0.5879]], "relaxed_in": "r²SCAN+rVV10", "starting_structure": "a calculated one from the Open Quantum Materials Database"}, "ground_state": {"method": "r²SCAN+rVV10", "program": "our DFT code", "energy_above_hull_meV_per_atom": 58, "magnetic_order": "none"}, "notes_on_the_results": {"notes": ["Charges from +2 to −4 were calculated, in a supercell of 48 atoms whose images lie 11.0 Å apart. There, at one mean-value k-point, away from Γ, VASP relaxed 31 defect structures with PBEsol, and then, with r²SCAN+rVV10, the best at each charge that the defect held. A relaxation stops, often at its first step in the second functional, once it is predicted to gain under 4 meV more in the first or 8 meV in the second, and that gain is counted. One that runs out of steps may have up to 50 meV left. The size correction (after Kumagai and Oba) uses a static permittivity of 12.0 to 13.9 by axis, from our DFT code's perturbation theory with r²SCAN. That functional gives this crystal a direct gap of only 0.06 eV, so the permittivity is a rough one, from a coarse k-mesh that avoids the points of high symmetry.", "Aligned by the mean electrostatic potential, HSE06's valence-band top lies 0.43 eV below r²SCAN+rVV10's, and its conduction-band bottom 0.09 eV above r²SCAN+rVV10's, whose gap is 0.04 eV with the supercell's settings. Since its bands meet or nearly do, r²SCAN+rVV10's edges needn't be the same states as HSE06's, so whatever rests on them is rough. Spin–orbit coupling is left out, and may narrow that gap by up to a few tenths of an eV. Unless it is said below, a deep level stays put while those edges move, so its depth changes by that edge's shift.", "At a charge of −3, with one unpaired electron and 51% of the atoms' spin on two Te, its 2 nearest S (at first 2.49 Å away) move about 0.05 Å inwards, and its 2 nearest Te (at first 2.73 Å away) move about 0.4 Å inwards, and two Te have formed a bond of 3.31 Å. At a charge of 0, one Te atom nearby moves 3.0 Å, into the empty site, and then has 2 S at 2.66 Å, 1 Te at 2.95 Å and 1 Cd at 3.15 Å. At a charge of +1, with one unpaired electron and 72% of the atoms' spin on one Te and two S, one Te atom nearby moves 2.6 Å, into the empty site, and then has 2 S at 2.61 to 2.73 Å and 1 Te at 2.77 Å. At a charge of +2, one Te atom nearby moves 2.4 Å, into the empty site, and then has 2 S at 2.55 Å and 1 Te at 2.77 Å.", "These energies put the crystal 58 meV per atom above its competing phases of other formulas, so it is taken as level with them, which narrows the chemical potentials' range or fixes them.", "The following capture's numbers are only for information, and aren't settled, since the energy of one of its two charges isn't. At a charge of −2 the defect can capture an electron from the conduction-band bottom, which frees 0.33 eV. The atoms then move, by 2.8 amu^½ Å in mass-weighted distance, and give 0.07 eV to phonons, so the emission peaks at 0.26 eV. By the forces that set off that motion, the phonons' mean energy is 17 meV, and so the Huang–Rhys factor is 4.3. That makes the band 0.08 eV wide at half its height in the cold, and 0.15 eV at 300 K. The two states' parabolas cross 0.23 eV up, which is the classical barrier to capture without light. Any error in HSE06's gap passes into these energies. This capture is at the level (−2/−3), 0.23 eV above the valence-band top and 0.33 eV below the conduction-band bottom. That isn't among the levels above, since the state at a charge of −2 misses being stable by 0.23 eV where it comes nearest. In that state, its 2 nearest S (at first 2.49 Å away) move about 0.05 Å inwards, and its 2 nearest Te (at first 2.73 Å away) move about 0.45 Å inwards, and two Te have formed a bond of 3.08 Å.", "At a charge of −2 or above, the vacancy's holes can bond the anions around it in many ways. So further starting structures brought those anions together, or moved one towards the empty site. The most promising new structures, if any, were also relaxed in r²SCAN+rVV10, and count where it finds them clearly lower. A still lower one isn't ruled out. That near the valence-band top, and at so high a charge, (+2/+1) may not lie in the gap at all, given the error of the correction for the cell's size. Not every starting structure settled in the search for a distortion that traps a hole at a charge of −2, so a lower state at a charge of −1 may have been missed.", "The closed shell at a charge of −2 came out unstable beside a stable open one, from whose structure it wasn't started. So a lower form or spin of it may have been missed, and its energy and levels aren't settled. That charge may be the lowest in mid-gap, so the energy there isn't settled. The closed shell at a charge of −4 didn't come out stable, but may be, since in r²SCAN the size correction and the valence-band top's move to HSE06's come to over two thirds of its level's height.", "These numbers aren't settled, and are only for information. The charges that came out stable are +2, +1, 0 and −3. With the Fermi level at the valence-band top, the formation energy came out at 3.49 eV at a charge of −2. Counted from the valence-band top, the runs put the level (0/−3) at 0.46 eV. In mid-gap the formation energy came out at 2.34 eV.", "With the Fermi level at the valence-band top, the formation energy is 5.51 eV at a charge of −4. By these runs that charge is never stable, and in a larger cell the defect may not keep it.", "No growth is in equilibrium with so unstable a crystal. Its own atoms' chemical potentials are on average 0.06 eV higher than those that are used, and one element's may be many times that, which would shift the formation energies, but not the levels.", "The size correction reaches 2.1 eV, so the energy at a charge of −3 is less sure. The level (+2/+1) lies inside r²SCAN's own valence band, and would leave the gap if it moved with that edge to HSE06's. The level (+1/0) lies inside r²SCAN's own valence band, and would leave the gap if it moved with that edge to HSE06's. The charge +1 is stable by only 0.03 eV, which is within this method's error, so it may not be stable at all. At a charge of 0, +1 and +2 it has in effect become Te on Sn's site beside a vacancy of Te. No barrier to that change was calculated, so a plain vacancy may persist, with other levels. Only the nearest neighbours are listed, so longer bonds may be left out."]}, "run_times": {"this_property": ["Our DFT code, r²SCAN single point, 2 runs (8 atoms): 5 s (4×4×4 k-mesh) and 51 s (432 k-points) on 4 vCPUs.", "Our DFT code, r²SCAN single point with band energies, 4 runs (8 atoms): from 8 s (5×5×5 k-mesh, bands at 4 k-points) to 50 s (245 k-points, bands at 183 k-points) on 4 vCPUs, summing to 96 s.", "Our DFT code, HSE06 single point with band energies, 2 runs (8 atoms, 75 k-points): 56 s (bands at 4 k-points) and 86 s (bands at 2 k-points) on 16 vCPUs.", "Our DFT code, HSE06 single point (8 atoms, 75 k-points): 65 s on 16 vCPUs (Intel Xeon).", "Our DFT code, r²SCAN DFPT permittivity and Born charges with their ground state (8 atoms, 45 k-points): 9.7 min on 4 vCPUs (Intel Xeon Platinum 8488C).", "Our DFT code, r²SCAN DFPT Γ-point phonons with their ground state (8 atoms, 45 k-points): 7.8 min on 16 vCPUs (AMD EPYC).", "pydefect, finite-size charge corrections, 33 runs: 2 to 4 s each on 4 vCPUs, summing to 79 s.", "Its runs, timed or not, include those on the perfect crystal, and any on an element, but not those behind its hull of competing phases."]}}